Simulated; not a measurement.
{"formula": "Rh2Pd4Pt5", "space_group": "C2/m", "property": "electric field gradients and quadrupole couplings", "method": {"name": "r²SCAN", "program": "dft", "known_error": "In our tests on 74 crystals, none a known magnet or with a U, 83 quadrupole couplings lay typically 10% from the measured ones, but small ones can be far off, and in four salts with nearly degenerate d orbitals Fe's Mössbauer splittings were mostly 1.6 to 3 times too large."}, "notes": ["Spin–orbit coupling is left out, which can move the gradients at and beside Pt. In our tests it moved some heavy elements' by next to nothing, and Bi's in Bi₂Se₃ by over half.", "The gradients are those of the magnetic state, whose order, uneven filling of the orbitals or slight distortion can give a site a gradient or an asymmetry that the structure's symmetry forbids.", "The remaining notes are on the crystal's structure and ground state.", "The magnetic orders were compared without spin–orbit coupling, which is strong on Rh, and can change which is lowest.", "r²SCAN can give a metal moments that are too large, or that the real one lacks, and can choose the wrong order."], "caution": "Some of these results are doubtful; see the notes after them.", "structure": {"cell": {"a": 8.708, "b": 3.91, "c": 10.025, "beta": 105.42}, "sites": [["Rh", "4i", 0.0915, 0, 0.6328], ["Pd", "4i", 0.1819, 0, 0.2742], ["Pd", "4i", 0.4537, 0, 0.1856], ["Pt", "2a", 0, 0, 0], ["Pt", "4i", 0.2733, 0, 0.9094], ["Pt", "4i", 0.3651, 0, 0.5446]], "relaxed_in": "r²SCAN", "starting_structure": "a calculated one from the Alexandria database"}, "values": {"sites": null}, "ground_state": {"method": "r²SCAN", "program": "dft", "energy_above_hull_meV_per_atom": 20, "magnetic_order": "ferromagnetic"}, "notes_on_the_results": {"notes": ["The gradients are for atoms at rest. Vzz is the tensor's principal value of largest size, in 10²¹ V/m², and η its asymmetry. A site's number counts its element's sites in the structure's order. None is given as a value, since a gradient at Pt didn't settle.", "At Pt1, Vzz = +1.01 at 47° to its shortest bond (to Pt) and η = 0.08. A coarser mesh of k-points changes it by 5%.", "The gradient at Pt2 didn't settle, since its Vzz of about −0.23 changes by 0.08 on a coarser mesh of k-points.", "At Pt3, Vzz = −0.77 at 72° to its shortest bond (to Pt) and η = 0.34. A coarser mesh of k-points changes it by 7%.", "By Löwdin's projections, Pt1's d orbitals hold 8.94 electrons, and dxy + dx²−y² − (dxz + dyz)/2 − dz² is +0.10, with z along the axis of Vzz; Pt3's d orbitals hold 8.91 electrons, and dxy + dx²−y² − (dxz + dyz)/2 − dz² is −0.03, with z along the axis of Vzz. These counts move charge from anions to cations, so they compare only between sites with like neighbours, and to about 0.03 electron. A positive imbalance makes Vzz more positive, but uneven p orbitals, which aren't counted, often outweigh it.", "Vzz at other sites: Rh +0.78 (with η = 0.96, so of unsure sign), Pd1 +0.45, Pd2 −0.16 (with η = 0.98, so of unsure sign).", "At another element's site that isn't called unsure, a coarser mesh of k-points may change the gradient by up to a quarter, or by 0.04 × 10²¹ V/m² where it is small."]}, "run_times": {"this_property": ["r²SCAN single point with electric field gradients, 2 runs (11 atoms, spin-polarised, 800 eV cutoff): 1.7 min (540 k-points) and 5.5 min (1,200 k-points) on 16 vCPUs (Intel Xeon).", "r²SCAN single point (11 atoms, 784 k-points, spin-polarised): 1.8 min on 16 vCPUs (AMD EPYC).", "Together these used 2.4 vCPU-hours."]}}